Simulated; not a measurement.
{"formula": "Tl2CaO4", "space_group": "Cmcm", "property": "elastic stiffness", "method": {"name": "r²SCAN, from the stresses under strains of about 1% with the atoms relaxed, at 0 K", "program": "dft", "known_error": "In our tests of r²SCAN on semiconductors and insulators without moments, the bulk modulus was typically 6% from the measured one (167 crystals), and the shear modulus 4%, mostly too high (57)."}, "notes": ["The constants are the independent ones, in Voigt's notation, with x along a and y in the plane of a and b.", "The first three moduli are a polycrystal's, as Hill's means of Reuss's and Voigt's bounds, and they give the sound speeds and the Debye temperature. The hydrostatic bulk modulus is a single crystal's, in the limit of zero pressure. The minimum conductivity is Cahill's estimate of what vibrations alone would carry in the same solid fully disordered, at high temperature, and isn't the crystal's.", "An elastically stable crystal can still have unstable vibrations.", "The values leave out spin–orbit coupling."], "caution": "The crystal's structure or ground state is in some doubt; see the notes after the results.", "structure": {"cell": {"a": 3.335, "b": 11.074, "c": 10.51}, "sites": [["Tl", "8f", 0, 0.3655, 0.072], ["Ca", "4c", 0, 0.1089, 0.25], ["O", "4a", 0, 0, 0], ["O", "4c", 0, 0.4619, 0.25], ["O", "8f", 0, 0.2804, 0.617]], "relaxed_in": "r²SCAN", "starting_structure": "a measured one from the Crystallography Open Database"}, "values": {"bulk_modulus_GPa": 128, "shear_modulus_GPa": 47.2, "young_modulus_GPa": 126, "poisson_ratio": 0.34, "elastically_stable": true, "elastic_constants_GPa": {"C11": 212, "C12": 75.3, "C13": 83.0, "C22": 209, "C23": 111, "C33": 198, "C44": 47.2, "C55": 30.9, "C66": 49.5}, "density_g_per_cm3": 8.78, "hydrostatic_bulk_modulus_GPa": 128, "bulk_modulus_bounds_GPa": [128, 129], "shear_modulus_bounds_GPa": [45.5, 48.8], "universal_anisotropy_index": 0.37, "bulk_over_shear_modulus": 2.72, "young_moduli_along_x_y_z_GPa": [171, 143, 129], "linear_compressibilities_along_x_y_z_per_TPa": [2.88, 2.42, 2.49], "longitudinal_sound_speed_km_per_s": 4.67, "transverse_sound_speed_km_per_s": 2.32, "mean_sound_speed_km_per_s": 2.6, "debye_temperature_K": 322, "minimum_lattice_thermal_conductivity_W_per_m_K": 0.9}, "ground_state": {"method": "r²SCAN", "program": "dft", "energy_above_hull_meV_per_atom": 0, "magnetic_order": "none"}, "notes_on_the_results": {"notes": ["The remaining notes are on the crystal's structure and ground state.", "In r²SCAN, a gap as narrow as this crystal's is often half the real one, or less."]}, "run_times": {"this_property": ["r²SCAN relaxation in a fixed cell for the elastic constants, 4 runs (14 atoms, 2,800 k-points): from 55 s (4 steps) to 71 s (6 steps) on one H100 GPU, summing to 4.2 min.", "r²SCAN relaxation in a fixed cell for the elastic constants, 2 runs (14 atoms, 2,800 k-points): 3.7 min (5 steps) and 6.1 min (7 steps) on 16 vCPUs (AMD EPYC).", "Together these used 2.6 vCPU-hours and 4.2 min of an H100."]}}